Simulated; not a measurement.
{"formula": "GeTe", "space_group": "Fm-3m", "property": "core-level shift in X-ray photoemission", "of": {"line": "Ge 3d", "reference": "germanium, in space group 227"}, "method": {"name": "r²SCAN without spin–orbit coupling, with a core electron taken out of one atom in a supercell of 32 atoms, and the valence electrons relaxed (ΔSCF). Our own script subtracts the reference crystal's result", "program": "VASP 6.6.1, with our DFT code and pydefect 0.10.1 for a charged supercell's images", "known_error": "In our tests on 31 lines of mostly covalent crystals with a gap and no oxygen or halogen, it missed the measured shifts by 0.3 eV on average, usually too high, and by about 0.9 in diamond, AlN and ZnS, while in ionic oxides most shifts were about 1 eV too high."}, "notes": ["The hole leaves the supercell charged. The screening part includes a correction of +0.05 eV for its periodic images, with the electrons' permittivity of 99.4 that our DFT code gives in r²SCAN.", "Counted from the valence band's top, as the known error's measurements of such crystals are too, a shift tells as much of that top as of the atom's charge. Counted from the Fermi level, as most spectra are, the line would lie higher by up to that top's real distance from the conduction band. The top is r²SCAN's, whose error differs between kinds of state, so a small shift between two crystals with unlike tops may be the functional's.", "If the valence band's top is mainly of the p states of Te, spin–orbit coupling would raise it, and the shift with it, by tenths of an eV.", "The reference is counted from its valence band's top, so the shift is higher than it would be from its Fermi level, by up to its gap. The reference's hole is corrected for its periodic images, and that is subtracted with it.", "A positive shift is a higher binding energy than the reference's. The initial-state part is from the level's depth in the ground state, and the screening part is positive where the hole is screened less well than in the reference. Satellites, vibrations and surfaces are left out.", "The level's depth is from the crystal's own cell, and the screening part from two runs of the supercell with the same settings, with the hole and without. There the hole's atom is a species of its own, and the others may have softer PAW files.", "The reference was calculated at its measured structure.", "The remaining notes are on the crystal's structure and ground state.", "A real form can lie above another if it is made at high pressure or temperature. DFT can also misrank two forms, as r²SCAN puts rutile above anatase, and hcp Co above bcc.", "With spin–orbit coupling a gap in r²SCAN+rVV10 is usually too narrow, so it needn't be nearer the real one than the gap without."], "caution": "The crystal's structure or ground state is in some doubt; see the notes after the results.", "structure": {"cell": {"a": 5.945}, "sites": [["Ge", "4a", 0, 0, 0], ["Te", "4b", 0.5, 0.5, 0.5]], "relaxed_in": "r²SCAN+rVV10", "starting_structure": "a calculated one from the Materials Project"}, "values": {"binding_energy_from_the_valence_band_top_eV": 29.73, "binding_energy_shift_eV": 0.37, "initial_state_part_eV": 0.71, "screening_part_eV": -0.35, "counted_from": "the valence band's top", "reference_counted_from": "the valence band's top"}, "ground_state": {"method": "r²SCAN+rVV10", "program": "our DFT code", "energy_above_hull_meV_per_atom": 49, "magnetic_order": "none"}, "notes_on_the_results": {"notes": ["The remaining notes are on the crystal's structure and ground state.", "The crystal lies 49 meV per atom above another structure of this formula, one from Alexandria in space group R-3m, whose strongest bonds, judged by their lengths, form layers.", "In r²SCAN+rVV10, a gap as narrow as this crystal's is often half the real one, or less."]}, "run_times": {"this_property": ["Our DFT code, r²SCAN DFPT permittivity and Born charges with their ground state, 2 runs (2 atoms, 9×9×9 k-mesh): 6 s (9×9×9 k-mesh for the density and further k-points of its own for the field's response) and 66 s (14×14×14 k-mesh for the density and further k-points of its own for the field's response) on 4 vCPUs (AMD EPYC).", "pydefect, image-charge correction, 2 runs: 1 to 3 s each on 4 vCPUs (AMD EPYC).", "Its runs, timed or not, include those on its reference."]}}